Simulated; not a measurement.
{"formula": "Cr2Rh9Pd", "space_group": "P4/mmm", "property": "plasma frequency and Fermi velocity", "method": {"name": "r²SCAN", "program": "The DFT code and BoltzTraP2 26.3.1", "known_error": "In our tests on 28 metals, its plasma frequencies missed the measured ones by 13% in the median and were mostly too high, most of all in the magnets Fe and FeSn, at 1.7 and 2.6 times the measured."}, "notes": ["BoltzTraP2 interpolated the bands from 5325 irreducible k-points. The sums over the Fermi surface are at 300 K, without spin–orbit coupling. The plasma frequency is Drude's, unscreened. All electrons are taken to have one mean free path λ, which isn't calculated. Correlations that make electrons heavier are left out.", "These are the figures of the magnetic order that is given, and can change much with that order.", "The remaining notes are on the crystal's structure and ground state.", "r²SCAN puts the magnetic metals Cr, Fe and Co too low in energy beside many of their compounds, so one that has been made can seem unstable, most of all where that element is among its competing phases.", "r²SCAN can give a metal moments that are too large, or that the real one lacks, and can choose the wrong order."], "structure": {"cell": {"a": 3.795, "c": 11.421}, "sites": [["Cr", "2g", 0, 0, 0.3332], ["Rh", "1c", 0.5, 0.5, 0], ["Rh", "2e", 0, 0.5, 0.5], ["Rh", "2h", 0.5, 0.5, 0.3355], ["Rh", "4i", 0, 0.5, 0.1719], ["Pd", "1a", 0, 0, 0]], "relaxed_in": "r²SCAN", "starting_structure": "a calculated one from the Alexandria database"}, "values": {"plasma_frequency_eV": 6.13, "rms_fermi_velocity_1e5_m_per_s": 4.72, "resistivity_times_mean_free_path_1e-16_ohm_m2": 6.61, "lowest_plasma_frequency_eV": 5.19, "highest_plasma_frequency_eV": 6.56, "resistivity_times_mean_free_path_along_best_axis_1e-16_ohm_m2": 5.89, "resistivity_times_mean_free_path_along_worst_axis_1e-16_ohm_m2": 8.74, "spin_polarisation_of_current_percent": 28}, "ground_state": {"method": "r²SCAN", "program": "dft", "energy_above_hull_meV_per_atom": 17, "magnetic_order": "ferromagnetic"}, "notes_on_the_results": {"notes": ["The plasma frequency is 6.56 eV in the ab plane and 5.19 along c, with a root mean square of 6.13.", "The resistivity times λ is 5.89 × 10⁻¹⁶ Ω m² in the ab plane and 8.74 along c, with a harmonic mean of 6.61.", "The mean plasma frequency is 4.91 eV for the majority spin and 3.68 eV for the minority spin, which add in squares. In these sums the two spins have 0.57 and 0.32 states per eV and atom, with root-mean-square velocities of 4.70 and 4.74 × 10⁵ m/s. With one relaxation time, the current's spin polarisation is 28%, in favour of the majority spin."]}, "run_times": {"this_property": ["r²SCAN single point with band energies, 33 runs (12 atoms, 648 k-points, spin-polarised): from 21 s (bands at 126 k-points) to 84 s (bands at 333 k-points) on 16 vCPUs, summing to 20 min.", "BoltzTraP2, band interpolation and Boltzmann transport, 5 runs (12 atoms, 34 bands): from 10 s (56 irreducible k-points) to 42 s (1,944 irreducible k-points) on 4 vCPUs (Intel Xeon), summing to 88 s.", "BoltzTraP2, band interpolation and Boltzmann transport (12 atoms, 34 bands, 5,325 irreducible k-points): 2.6 min on 32 vCPUs (AMD EPYC).", "Together these used 6.7 vCPU-hours."]}}